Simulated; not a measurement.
{"title": "Oxidant's insertion, on α-cristobalite SiO₂(101) with 4.9 single silanols per nm²: first SiHMe(OEt)₂ binds at O–H and loses OEt as EtOH; and in this step O₃ enters the grafted atom's bond to Me", "sort": "oxidant's insertion", "process": "Steps of this sort occur in a co-reactant's half-cycle of atomic layer deposition. These molecules and this surface are one of many combinations that were calculated for comparison, and need not be a working process.", "equation": "O–SiHMe(OEt)* + O₃ → O–SiH(OEt)(OOOMe)*", "notation": "A star marks what is bound to the surface. The atoms before a grafted atom count the surface's hydrogens that its ligands have taken, and it may be bonded to more. Me is methyl and OEt is ethoxo.", "surface": "α-cristobalite SiO₂(101) with 4.9 single silanols per nm², carrying the product of O–H* + SiHMe(OEt)₂ → O–SiHMe(OEt)* + EtOH. Its Si atom is bonded to one O of the face's own", "molecules": ["SiHMe(OEt)₂, diethoxy(methyl)silane (DEMS)", "O₃, ozone"], "series": [{"series": "on α-cristobalite SiO₂(101) with 4.9 single silanols per nm²: first SiHMe(OEt)₂ binds at O–H and loses OEt as EtOH; and in this step O₃ enters the grafted atom's bond to L", "what_changes": "which ligand L reacts", "here": "Me"}], "method": {"slab": "The slab was cut from the bulk crystal, with two sheets of tetrahedra. Its lowest layers are held at the bulk's places, and their cut bonds are capped with H. Its top was annealed with the learned potential PET-MAD-S 1.6, and r²SCAN+rVV10 then chose among several forms. The cell has r²SCAN+rVV10's own lattice constants. For this record DFT relaxed all but the 40 held atoms of the slab's 125 (Si₃₃C₃H₂₄O₆₅), in a periodic cell of 12.86 by 12.86 Å at 99° (1.63 nm²) that is 25 Å high.", "dft": "Plane-wave PAW DFT in our DFT code, with a cutoff of 540 eV (around which the plane waves fade out), the Γ point alone, Gaussian smearing of 0.01 eV and a dipole correction. Each gas is one molecule in a box, at the same cutoff. Structures were converged on r²SCAN+rVV10's own forces, to 0.03 eV/Å unless a doubt says otherwise, by our optimiser, in which a learned potential only chooses the next point. Each energy is then a single point with a search for lower electronic states, magnetic ones included. The values in HSE06-D3(BJ), rev-vdW-DF2, RPBE and ωB97M-V are such single points on r²SCAN+rVV10's structures, and not those methods' own minima or saddles. RPBE has no dispersion term, so can put a state that dispersion binds, as it does a large adsorbed molecule, far too high.", "search": "Paths were searched with the potential PET-MAD (PET-MAD-S 1.6, learned from r²SCAN without spin), with D3(BJ) added. From 1 choice of reacting atoms it relaxed 193 poses with the bonds half made, tried to climb from 6 of them to saddles, and drove the bonds from 20 other starts, and found 4 paths, repeats included. A second learned potential made 118 further searches for saddles and relaxed 200 poses of the adsorbed gas. The path that is given began as the second potential's proposal. 4 of the lowest paths were then tried in DFT. The record gives one that runs downhill from the gas if there is one, and otherwise the lowest, preferring those without side reactions. Each saddle has a negative curvature in DFT, and was followed down on both sides. A lower path, or another reaction altogether, may exist. Any barrier between the gas and the path's start wasn't searched for in DFT.", "clusters": "A value “on a cluster” is the slab's in ωB97M-V, plus the named method's less ωB97M-V's on CH6O5Si, which is cut from each structure around the reacting atoms, with H on its 2 cut bonds. A gas is its own cluster. Those runs are our DFT code's, all-electron and scalar-relativistic, with the functionals in x2c-TZVPPall with added diffuse functions, and with no counterpoise correction. CCSD(T) is on restricted Hartree–Fock orbitals, with a frozen core and frozen natural orbitals, in x2c-TZVPPall, and MP2 adds the step to x2c-QZVPPall with diffuse functions, without extrapolating. Whatever the cluster leaves out, such as most of a molecule's binding by dispersion, stays the hybrid's.", "zero_point_terms": "They are harmonic, from the vibrations of 11 atoms at and around the reacting bonds, with all the others held. Each is for r²SCAN+rVV10's own states, and needn't suit a method whose value is between others."}, "known_errors": ["This sort of step hasn't been checked against measurements. Where 17 of our saddles' energies from the gas were set against experiments, mostly for small molecules on silicon and metals, r²SCAN+rVV10 was off by 0.38 eV on average (70% of their mean size), and too low in 16. On the same structures the error was 0.30 eV (55%) in rev-vdW-DF2, 0.28 eV (51%) in RPBE.", "In 97 random steps of this kind, searched with one potential, a second search with twice the tries found a path more than 0.1 eV lower, or one with no barrier, in 16, where barriers averaged 0.9 eV. Three slower ones hadn't ended, and neither search can find a mechanism that wasn't among its routes.", "On our structures, mostly of non-metals, VASP's single points repeated 133 of r²SCAN+rVV10's barriers to 0.008 eV on average (1% of their mean size), and 159 reaction energies to 0.012 eV (1%). A finer k-mesh moved such values by under 0.01 eV on average (under 1%), and by 0.17 eV at most.", "Energies are electronic ones, extrapolated to no smearing, with no zero-point, thermal or entropy terms and no spin–orbit coupling. They hold for this slab and coverage, and the slab's size wasn't varied for this case."], "doubts": ["Ozone is partly a diradical, which one determinant describes poorly, so its barriers are less sure than the others'.", "Some of these results are doubtful; see the notes after them."], "reacting_bonds": {"site_and_mechanism": "with an end oxygen going to each atom", "bonds_to_form": ["Si112–O126", "C114–O128"], "bonds_to_break": ["Si112–C114"]}, "outcome": "One saddle was found on the path.", "values": [{"quantity": "barrier", "definition": "The energy of the saddle less that of the adsorbed complex. The path itself starts 0.06 eV above the latter, and no barrier between those two was calculated.", "eV": {"r²SCAN+rVV10": 0.77, "CCSD(T) on a cluster": null, "HSE06-D3(BJ)": 1.06, "rev-vdW-DF2": 0.81, "RPBE": 0.82, "ωB97M-V": 1.23}, "agreement": "The slab's 4 methods with dispersion span 0.46 eV, or 60% of r²SCAN+rVV10's value.", "zero_point_term_to_add_eV": {"r²SCAN+rVV10": -0.01}}, {"quantity": "saddle's energy from the gas", "definition": "The energy of the saddle less that of the reactants apart. It's negative where the saddle lies below the gas's level.", "eV": {"r²SCAN+rVV10": 0.46, "CCSD(T) on a cluster": null, "HSE06-D3(BJ)": 0.88, "rev-vdW-DF2": 0.59, "RPBE": 1.04, "ωB97M-V": 0.97}, "agreement": "The slab's 4 methods with dispersion agree on the sign, and span 0.51 eV, or 111% of r²SCAN+rVV10's value. RPBE, without dispersion, has the same sign as r²SCAN+rVV10.", "zero_point_term_to_add_eV": {"r²SCAN+rVV10": 0.01}}, {"quantity": "reverse barrier", "definition": "The energy of the saddle less that of the path's end.", "eV": {"r²SCAN+rVV10": 3.39, "CCSD(T) on a cluster": null, "HSE06-D3(BJ)": 3.71, "rev-vdW-DF2": 3.21, "RPBE": 3.07, "ωB97M-V": 4.1}, "agreement": "The slab's 4 methods with dispersion span 0.89 eV, or 26% of r²SCAN+rVV10's value.", "zero_point_term_to_add_eV": {"r²SCAN+rVV10": -0.15}}, {"quantity": "largest rise", "definition": "Each method's own largest rise from one state to a later one, between the reactants and the products, among the states that it calculated. In r²SCAN+rVV10 it's from the adsorbed complex to the saddle.", "eV": {"r²SCAN+rVV10": 0.77, "CCSD(T) on a cluster": null, "HSE06-D3(BJ)": 1.06, "rev-vdW-DF2": 0.81, "RPBE": 1.04, "ωB97M-V": 1.23}, "agreement": "The slab's 4 methods with dispersion span 0.46 eV, or 60% of r²SCAN+rVV10's value.", "zero_point_term_to_add_eV": {"r²SCAN+rVV10": -0.01}}, {"quantity": "adsorption energy", "definition": "The energy of the adsorbed complex less that of the reactants apart. It's negative where the gas binds, before it reacts. Only places near the reacting sites were searched.", "eV": {"r²SCAN+rVV10": -0.3, "CCSD(T) on a cluster": null, "HSE06-D3(BJ)": -0.18, "rev-vdW-DF2": -0.22, "RPBE": 0.22, "ωB97M-V": -0.25}, "agreement": "The slab's 4 methods with dispersion agree on the sign, and span 0.12 eV, or 40% of r²SCAN+rVV10's value. RPBE, without dispersion, has the opposite sign to r²SCAN+rVV10.", "zero_point_term_to_add_eV": {"r²SCAN+rVV10": 0.02}}, {"quantity": "reaction energy", "definition": "The energy of the path's end less that of the reactants apart. It's negative where the step releases energy. The product is the minimum in which this path ends, and may not be the lowest.", "eV": {"r²SCAN+rVV10": -2.92, "CCSD(T) on a cluster": null, "HSE06-D3(BJ)": -2.83, "rev-vdW-DF2": -2.62, "RPBE": -2.04, "ωB97M-V": -3.13}, "agreement": "The slab's 4 methods with dispersion agree on the sign, and span 0.51 eV, or 17% of r²SCAN+rVV10's value. RPBE, without dispersion, has the same sign as r²SCAN+rVV10.", "zero_point_term_to_add_eV": {"r²SCAN+rVV10": 0.16}}, {"quantity": "reaction energy to the lowest product found", "definition": "The same equation's energy, to the lowest product of a separate search over sites and conformers, which a learned potential proposed and DFT relaxed. No path to that product was calculated. This case's series take this value. Its route or site, before it relaxed: with an end oxygen going to each atom. In it Si112 is bonded to H113, O98, O120 and O126; C114 is bonded to H116, H117, H115 and O128; O126 is bonded to O127 and Si112; O128 is bonded to O127 and C114. It's the lower of the two in r²SCAN+rVV10, but in RPBE the product of the plain reaction energy lies lower.", "eV": {"r²SCAN+rVV10": -3.01, "HSE06-D3(BJ)": -2.91, "rev-vdW-DF2": -2.69, "RPBE": -1.99, "ωB97M-V": -3.21}, "agreement": "The slab's 4 methods with dispersion agree on the sign, and span 0.52 eV, or 17% of r²SCAN+rVV10's value. RPBE, without dispersion, has the same sign as r²SCAN+rVV10."}], "rate_constants": {"about": "log₁₀ of rates in s⁻¹ over one saddle at one site, by harmonic transition-state theory. Each takes its method's energies, and r²SCAN+rVV10's quantum vibrations of the atoms that the zero-point terms cover, with those under 50 cm⁻¹ raised to that. The spread is that of the methods with dispersion. It isn't the whole error, since tunnelling, other paths, anharmonic motion and the other atoms' entropy are left out. None is given where a barrier is too low for the theory, or from a molecule that the method binds by under 3kT. They haven't been checked against measurements, and aren't rates of growth or etching.", "tables": [{"of": "From the gas over the saddle. It's for a free site and an ideal gas at 1 Torr, and holds while adsorbed molecules mostly desorb again. None is given where they would mostly fill the site.", "rates": [{"celsius": 100, "log10_per_second": {"r²SCAN+rVV10": -5.2, "HSE06-D3(BJ)": -10.8, "rev-vdW-DF2": -6.9, "RPBE": -12.9, "ωB97M-V": -12.0}, "spread_in_decades": 6.8}, {"celsius": 200, "log10_per_second": {"r²SCAN+rVV10": -3.7, "HSE06-D3(BJ)": -8.1, "rev-vdW-DF2": -5.0, "RPBE": -9.8, "ωB97M-V": -9.1}, "spread_in_decades": 5.4}, {"celsius": 300, "log10_per_second": {"r²SCAN+rVV10": -2.7, "HSE06-D3(BJ)": -6.3, "rev-vdW-DF2": -3.8, "RPBE": -7.7, "ωB97M-V": -7.2}, "spread_in_decades": 4.5}, {"celsius": 400, "log10_per_second": {"r²SCAN+rVV10": -2.0, "HSE06-D3(BJ)": -5.1, "rev-vdW-DF2": -2.9, "RPBE": -6.3, "ωB97M-V": -5.8}, "spread_in_decades": 3.8}]}, {"of": "From the adsorbed complex over the saddle. The molecule can desorb instead, so this doesn't rank gases by how readily they react.", "rates": [{"celsius": 100, "log10_per_second": {"r²SCAN+rVV10": 1.2, "HSE06-D3(BJ)": -2.8, "rev-vdW-DF2": 0.6, "RPBE": null, "ωB97M-V": -5.0}, "spread_in_decades": 6.2}, {"celsius": 200, "log10_per_second": {"r²SCAN+rVV10": 3.3, "HSE06-D3(BJ)": 0.2, "rev-vdW-DF2": 2.9, "RPBE": null, "ωB97M-V": -1.6}, "spread_in_decades": 4.9}, {"celsius": 300, "log10_per_second": {"r²SCAN+rVV10": 4.7, "HSE06-D3(BJ)": 2.2, "rev-vdW-DF2": 4.3, "RPBE": null, "ωB97M-V": 0.7}, "spread_in_decades": 4.0}, {"celsius": 400, "log10_per_second": {"r²SCAN+rVV10": 5.7, "HSE06-D3(BJ)": null, "rev-vdW-DF2": 5.4, "RPBE": null, "ωB97M-V": 2.3}}]}, {"of": "Backwards from the path's end over the saddle.", "rates": [{"celsius": 100, "log10_per_second": {"r²SCAN+rVV10": -30.7, "HSE06-D3(BJ)": -35.0, "rev-vdW-DF2": -28.3, "RPBE": -26.4, "ωB97M-V": -40.3}, "spread_in_decades": 12.0}, {"celsius": 200, "log10_per_second": {"r²SCAN+rVV10": -21.3, "HSE06-D3(BJ)": -24.7, "rev-vdW-DF2": -19.4, "RPBE": -17.9, "ωB97M-V": -28.9}, "spread_in_decades": 9.5}, {"celsius": 300, "log10_per_second": {"r²SCAN+rVV10": -15.1, "HSE06-D3(BJ)": -17.9, "rev-vdW-DF2": -13.6, "RPBE": -12.4, "ωB97M-V": -21.4}, "spread_in_decades": 7.8}, {"celsius": 400, "log10_per_second": {"r²SCAN+rVV10": -10.8, "HSE06-D3(BJ)": -13.2, "rev-vdW-DF2": -9.5, "RPBE": -8.4, "ωB97M-V": -16.1}, "spread_in_decades": 6.6}]}]}, "notes": ["CCSD(T) on a cluster gave no energy for the arriving gas, the saddle and the adsorbed complex. A closed shell or a doublet on the cluster can't stand for the slab's spin."], "states": {"about": "All of these are r²SCAN+rVV10's, unless a key names another method. An atom's number is its place in the cell, and a bonded neighbour is any atom within about 1.3 times the sum of the covalent radii, which at a saddle can be a mere contact. Energies count from the surface before the step, with any arriving gas far away. An imaginary wavenumber is from DFT's curvature along a direction that the optimiser's model gave, so its size is a lower limit. Stiff vibrations are the harmonic ones above 1300 cm⁻¹, of the atoms around the reacting bonds alone. Atoms' moments are Hirshfeld's. A slab's gap and edges are those of the whole thin slab at its k-points, surface states and underside included, so they aren't the material's own. Where a molecule has no bound empty level, its LUMO is a state of its box. The dipole is the whole cell's, and is positive where its positive end is on top.", "in_order": [{"state": "the surface before the step", "is": "a minimum", "lengths_Å": {"Si112–C114": 1.84}, "stiff_vibrations_per_cm": [1444, 1450, 2225, 3024, 3103, 3109], "bonded_neighbours_Å": {"Si112": "H113 1.48, O98 1.62, O120 1.65, C114 1.84", "C114": "H115 1.09, H116 1.09, H117 1.09, Si112 1.84"}, "bader_charges_e": {"Si112": 3.12, "C114": -0.77}, "gap_eV": {"r²SCAN+rVV10": 6.05, "HSE06-D3(BJ)": 7.0}, "band_edges_from_the_vacuum_eV": {"r²SCAN+rVV10": {"highest_filled": -7.18, "lowest_empty": -1.13}, "HSE06-D3(BJ)": {"highest_filled": -7.95, "lowest_empty": -0.95}}, "dipole_e_Å": 0.31}, {"state": "the arriving gas", "is": "a molecule of O₃", "bonded_neighbours_Å": {"O126": "O127 1.27", "O128": "O127 1.27"}, "bader_charges_e": {"O126": -0.1, "O128": -0.1}, "moments_muB": {"molecule": 0.0, "O126": 0.34, "O128": -0.34}, "homo_lumo_gap_eV": {"r²SCAN+rVV10": 2.37, "HSE06-D3(BJ)": 4.42}}, {"state": "the adsorbed complex", "is": "a minimum off the path, the lowest that was found with the gas whole, which may lie at another site", "energy_eV": -0.3, "lengths_Å": {"O128–Si112": 3.23, "O126–Si84": 3.3}, "stiff_vibrations_per_cm": [1438, 1442, 2224, 3016, 3093, 3109], "bonded_neighbours_Å": {"Si84": "O79 1.62, O60 1.62, O88 1.62, O107 1.63", "Si112": "H113 1.48, O98 1.62, O120 1.65, C114 1.85", "O126": "O127 1.27", "O128": "O127 1.26"}, "bader_charges_e": {"Si84": 3.35, "Si112": 3.12, "O126": -0.13, "O128": -0.12, "sum over the atoms from the gas": -0.03}, "moments_muB": {"cell": 0.0, "O128": -0.28, "O126": 0.28}, "gap_eV": {"r²SCAN+rVV10": 1.41, "HSE06-D3(BJ)": 3.17}, "dipole_e_Å": 0.35}, {"state": "the path's start", "is": "a minimum", "energy_eV": -0.24, "lengths_Å": {"Si112–O126": 3.25, "C114–O128": 3.71, "Si112–C114": 1.84}}, {"state": "the saddle", "is": "a saddle", "energy_eV": 0.46, "lengths_Å": {"Si112–O126": 1.81, "C114–O128": 2.92, "Si112–C114": 2.15}, "angles_deg": {"C114–Si112–O126": 80, "Si112–C114–O128": 64}, "imaginary_wavenumber_per_cm": 206, "stiff_vibrations_per_cm": [1393, 1435, 2222, 3056, 3192, 3235], "bonded_neighbours_Å": {"Si112": "H113 1.48, O98 1.63, O120 1.70, O126 1.81, C114 2.15", "C114": "H116 1.08, H115 1.08, H117 1.09, Si112 2.15", "O126": "O127 1.44, Si112 1.81", "O128": "O127 1.26"}, "bader_charges_e": {"Si112": 3.09, "C114": -0.35, "O126": -0.63, "O128": -0.16, "sum over the atoms from the gas": -0.66}, "moments_muB": {"cell": 0.0, "O128": -0.47, "C114": 0.36, "O127": -0.31, "O126": 0.14}, "gap_eV": {"r²SCAN+rVV10": 1.39, "HSE06-D3(BJ)": 2.41}, "dipole_e_Å": 0.32}, {"state": "the path's end", "is": "a minimum", "energy_eV": -2.92, "lengths_Å": {"Si112–O126": 1.67, "C114–O128": 1.43, "Si112–C114": 4.17}, "stiff_vibrations_per_cm": [1434, 1460, 1503, 2297, 3024, 3112, 3129], "bonded_neighbours_Å": {"Si112": "H113 1.47, O98 1.61, O120 1.63, O126 1.67", "C114": "H115 1.09, H117 1.09, H116 1.09, O128 1.43", "O126": "O127 1.48, Si112 1.67", "O128": "O127 1.41, C114 1.43"}, "bader_charges_e": {"Si112": 3.21, "C114": 0.5, "O126": -0.84, "O128": -0.54, "sum over the atoms from the gas": -1.45}, "gap_eV": {"r²SCAN+rVV10": 5.18, "HSE06-D3(BJ)": 6.88}, "dipole_e_Å": 0.2}]}, "structures": {"about": "Positions in Å of the reacting groups and the atoms that hold them, with the vacuum along +z. The slab is periodic in its plane, so two bonded atoms may be printed a cell apart. The minima and saddles are r²SCAN+rVV10's.", "the path's start": "O98 1.27 11.21 13.87; Si112 1.75 11.42 15.41; H113 2.90 10.56 15.75; C114 0.31 11.14 16.53; H115 0.57 11.35 17.56; H116 -0.03 10.11 16.46; H117 -0.53 11.80 16.25; O120 2.27 12.99 15.49; O126 2.14 8.22 15.06; O127 2.92 7.88 16.00; O128 2.70 8.37 17.14", "the saddle": "O98 1.28 11.33 13.75; Si112 1.53 11.22 15.35; H113 2.73 10.53 15.87; C114 -0.24 11.90 16.36; H115 0.13 12.49 17.19; H116 -0.92 11.11 16.65; H117 -0.59 12.49 15.52; O120 2.07 12.81 15.56; O126 0.55 9.70 15.35; O127 0.47 9.01 16.62; O128 1.09 9.59 17.54", "the path's end": "O98 1.31 11.20 13.86; Si112 1.67 11.62 15.37; H113 2.51 10.63 16.07; C114 -1.14 13.91 17.41; H115 -1.21 15.00 17.39; H116 -1.57 13.52 18.33; H117 -1.64 13.49 16.54; O120 2.39 13.08 15.37; O126 0.15 11.73 16.06; O127 0.44 12.25 17.41; O128 0.26 13.65 17.36"}, "notes_on_the_results": {"doubts": ["Another proposed path, which might be lower, came to nothing in DFT. It reacted in another way first."]}, "run_times": ["search for the lowest product with the learned potential PET-MAD and D3(BJ), 2 runs (128 to 134 atoms): 460 to 793 s each on 16 vCPUs (AMD EPYC, Intel Xeon).", "first guesses at the step's saddles with the learned potential PET-MAD and D3(BJ), 2 runs (128 to 134 atoms): 558 to 591 s each on 16 vCPUs (AMD EPYC).", "relaxations with a learned potential, and not DFT, 3 runs (125 to 128 atoms): 15 to 54 s each on one shared H100.", "checks of the proposed structures with the learned potential PET-MAD and D3(BJ), 3 runs (128 to 134 atoms): 52 to 177 s each on 8 vCPUs (AMD EPYC).", "r²SCAN+rVV10 relaxation in our DFT code, with the learned potential PET-MAD choosing the steps, 16 runs (112 to 128 atoms): 32 to 806 s each on 16 vCPUs (AMD EPYC, Intel Xeon).", "r²SCAN+rVV10 single point in our DFT code, with a search for lower electronic states, 19 runs (112 to 128 atoms): 43 to 816 s each on 16 vCPUs (AMD EPYC, AMD EPYC 9755, Intel Xeon, Intel Xeon 6975P-C).", "r²SCAN+rVV10 relaxation of a molecule in our DFT code, with the learned potential PET-MAD choosing the steps, 3 runs (3 to 22 atoms): 18 to 55 s each on 8 vCPUs (AMD EPYC).", "r²SCAN+rVV10 single point of a molecule in our DFT code, with a search for lower electronic states, 3 runs (3 to 22 atoms): 31 to 55 s each on 8 vCPUs (AMD EPYC).", "search for the step's paths with the learned potential PET-MAD and D3(BJ) (128 atoms): 8,006 s on 16 vCPUs (AMD EPYC).", "searches for saddles and their ends with a learned potential, and not DFT, 3 runs (128 atoms): 13 to 326 s each on one shared H100.", "turning groups about their bonds, with no energies: 4 s on 4 vCPUs (AMD EPYC).", "r²SCAN+rVV10 search for saddles and their ends in our DFT code, with the learned potential PET-MAD choosing the steps (128 atoms): 3,729 s on 16 vCPUs (AMD EPYC).", "rev-vdW-DF2 single point in our DFT code, with a search for lower electronic states, 2 runs (125 to 128 atoms): 46 to 50 s each on 16 vCPUs (AMD EPYC).", "RPBE single point in our DFT code, with a search for lower electronic states, 2 runs (125 to 128 atoms): 42 to 44 s each on 16 vCPUs (AMD EPYC).", "HSE06-D3(BJ) single point in our DFT code, with a search for lower electronic states, 2 runs (125 to 128 atoms): 275 s each on 16 vCPUs (AMD EPYC).", "ωB97M-V single point in our DFT code, with a search for lower electronic states, 2 runs (125 to 128 atoms): 494 to 642 s each on 16 vCPUs (AMD EPYC).", "rev-vdW-DF2 single point of a molecule in our DFT code, with a search for lower electronic states (3 atoms): 19 s on 8 vCPUs (AMD EPYC).", "RPBE single point of a molecule in our DFT code, with a search for lower electronic states (3 atoms): 10 s on 8 vCPUs (AMD EPYC).", "HSE06-D3(BJ) single point of a molecule in our DFT code, with a search for lower electronic states (3 atoms): 12 s on 8 vCPUs (AMD EPYC).", "ωB97M-V single point of a molecule in our DFT code, with a search for lower electronic states (3 atoms): 31 s on 8 vCPUs (AMD EPYC).", "rev-vdW-DF2 single points on 3 structures in our DFT code, with a search for lower electronic states (128 atoms): 231 s on 16 vCPUs (AMD EPYC).", "RPBE single points on 3 structures in our DFT code, with a search for lower electronic states (128 atoms): 150 s on 16 vCPUs (AMD EPYC).", "HSE06-D3(BJ) single points on 3 structures in our DFT code, with a search for lower electronic states (128 atoms): 605 s on 16 vCPUs (AMD EPYC).", "ωB97M-V single points on 3 structures in our DFT code, with a search for lower electronic states (128 atoms): 1,704 s on 16 vCPUs (AMD EPYC).", "r²SCAN+rVV10 force constants by finite differences in our DFT code, 4 runs (125 to 128 atoms): 543 to 1,893 s each on 16 vCPUs (AMD EPYC, Intel Xeon).", "r²SCAN+rVV10 force constants by finite differences in our DFT code (3 atoms): 103 s on 8 vCPUs (AMD EPYC).", "single points of a molecule or a capped cluster in HSE06-D3(BJ), ωB97M-V, r²SCAN+rVV10, in a triple-zeta basis, in our DFT code, 2 runs (10 to 13 atoms): 6 to 8 s each on 8 vCPUs (AMD EPYC).", "CCSD(T) of a molecule or a capped cluster in a triple-zeta basis, with MP2 in a quadruple-zeta one, in our DFT code (10 atoms): 20 s on 8 vCPUs (AMD EPYC).", "CCSD(T) of a molecule or a capped cluster in a triple-zeta basis, with MP2 in a quadruple-zeta one, in our DFT code (13 atoms): 78 s on 16 vCPUs (Intel Xeon)."]}